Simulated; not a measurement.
{"formula": "Cr2GeC", "space_group": "P6_3/mmc", "property": "relaxed structure and ground state", "method": {"name": "revPBE+D3", "program": "dft", "in_general": "The crystal is relaxed with density functional theory in a plane-wave PAW code, using revPBE+D3, with spin. That is revPBE, a GGA functional, with the D3(BJ) correction for dispersion forces. DFT starts from a learned potential's guess (PET-MAD or PET-OMat) where that lies near the starting structure, and from the starting structure too where the guess goes far. A few collinear magnetic orders are tried wherever a moment survives, and the relaxation keeps the starting symmetry unless such an order lowers it. All this is at 0 K, for perfectly ordered crystals, without zero-point energy, spin–orbit coupling or a Hubbard U."}, "structure": {"cell": {"a": 2.9, "c": 11.871}, "sites": [["Cr", "4f", "1/3", "2/3", 0.5871], ["Ge", "2c", "1/3", "2/3", 0.25], ["C", "2a", 0, 0, 0]], "relaxed_in": "revPBE+D3", "starting_structure": "a calculated one from the Materials Project", "before_relaxation": {"space_group": "P6_3/mmc", "cell": {"a": 2.982, "c": 12.217}, "sites": [["Cr", "4f", "1/3", "2/3", 0.5888], ["Ge", "2c", "1/3", "2/3", 0.25], ["C", "2a", 0, 0, 0]]}}, "values": {"volume_Å3_per_atom": 10.81, "density_g_per_cm3": 7.25, "formation_energy_eV_per_atom": -0.154, "band_gap_eV": 0.0, "magnetic_order": "antiferromagnetic", "net_spin_moment_μB_per_formula_unit": 0.0, "largest_atomic_spin_moment_μB": 0.67}, "notes_on_the_results": {"notes": ["Relaxed Cr₂GeC: space group P6_3/mmc, 8 atoms in the primitive cell, 10.81 Å³ per atom, 7.25 g/cm³", "Neighbours: Cr has 3 C at 1.97 Å, 3 Ge at 2.56 Å and 9 Cr (3 at 2.66 and 6 at 2.90 Å). Ge has 6 Cr at 2.56 Å and 6 Ge at 2.90 Å [anticuboctahedron]. C has 6 Cr at 1.97 Å [CCr₆ octahedron, angles 85 to 95°].", "Formation energy: −0.154 eV per atom, from antiferromagnetic bcc Cr (space group Im-3m), Ge (space group Fd-3m) and graphite (space group P6_3/mmc).", "Magnetism: antiferromagnetic, with no net moment. Spins are opposed in 2/3 of the Cr–Cr pairs at 2.66 Å and in 2/3 at 2.90 Å. The spins form alternating (110) layers, 1.4 Å apart. The moments within atomic spheres, whose radii are about 0.4 of each atom's shortest bond and so grow with it, are Cr ±0.67 μB.", "This is the lowest state found from 16 collinear starts. On the structure relaxed from parallel spins, rougher runs with fewer k-points give the states these energies in meV per Cr, by the share of Cr–Cr pairs that are opposed: this order (2/3 at 2.65 Å), −11.5; 1/3 at 2.65 Å (0.5 μB on Cr), −5.6; all at 2.65 Å, −5.4; no moments, 0. With each relaxed and with the full k-points, this state lies 14.7 meV per Cr below the state without moments.", "This order strains the crystal by up to 0.3%, which is averaged out in the structure above.", "Band gap (revPBE+D3): none, so it is a metal. The density of states at the Fermi level, averaged over about 0.1 eV, is 0.56 per eV per atom."]}, "run_times": {"this_calculation": ["revPBE+D3 single point, 17 runs: from 6 s (8 atoms, 432 k-points, light settings) to 26 s (8 atoms, 1,445 k-points, spin-polarised) on 4 vCPUs, summing to 3.2 min.", "revPBE+D3 single point (16 atoms, 750 k-points, spin-polarised): 16 s on 16 vCPUs (AMD EPYC).", "revPBE+D3 relaxation, 8 runs (8 atoms, spin-polarised): from 20 s (432 k-points, 8 steps) to 32 s (676 k-points, 9 steps) on 4 vCPUs, summing to 3.2 min.", "revPBE+D3 relaxation (16 atoms, 252 k-points, spin-polarised, 6 steps): 14 s on 16 vCPUs (AMD EPYC).", "revPBE+D3 single point, 3 runs (8 atoms, 432 k-points, spin-polarised, light settings): 10 to 96 s each on 4 vCPUs, summing to 2.3 min.", "revPBE+D3 single point with band energies (16 atoms, 750 k-points, bands at 233 k-points, spin-polarised): 69 s on 16 vCPUs (AMD EPYC).", "s-dftd3, D3 dispersion energies at several volumes (8 atoms): 1 s on 4 vCPUs (Intel Xeon).", "Together these used 61 vCPU-minutes."]}}